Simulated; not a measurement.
{"formula": "Pr2O3", "space_group": "Ia-3", "property": "relaxed structure and formation energy", "method": {"name": "r²SCAN", "program": "our DFT code", "known_error": "On compounds of trivalent lanthanides with 4f in the core in our tests, it missed measured volumes by 1.5% and five formation enthalpies by 0.1 eV per atom on average. Its competing phases and elements may have used any of our builds. Put on one zero, their energies agreed within 0.13 meV per atom in nine of ten, but about one magnetic run in fifty ended in another state."}, "notes": ["A learned potential took the relaxation's first steps, and DFT finished it. No distortion of lower symmetry was looked for, except any that an order of spins or orbitals brings, so the crystal may be unstable against one.", "The hull is built from a list of measured and predicted phases of these elements, in the same method. Most of those were relaxed by a learned potential and then loosely by DFT, which in a few left the potential's cell as it was.", "A label such as Pr1 counts that element's sites, in the structure's order.", "The formation energy is relative to double hcp Pr and O₂ molecules.", "Pr is calculated as trivalent, with its 4f electrons held in the core, so their moment and levels are left out. Its PAW file is pslibrary's, regenerated with an added f projector that was set by agreement with VASP.", "Holding 4f in the core leaves false steps in formation energy from one lanthanide to the next. In our tests against measurement, and relative to La₂O₃, the sesquioxides in plain r²SCAN are bound too weakly by 0.4 eV for each Pr, 0.25 for Nd and 0.1 for Sm, and too strongly by up to 0.1 for Tb to Er and 0.2 for Tm. Gd's and Lu's, with 4f in the valence, are 0.15 and 0.2 too weak on that scale. The steps are smaller in alloys. The energy above the hull mostly cancels these steps. A frozen 4f shell overstates the lanthanides' contraction. In our r²SCAN tests against measured cells, insulators' volumes were typically 2% too large with Pr or Nd and 1 to 2% too small with Dy to Tm, against 0.5% too large with Y, La or Lu. Pr's filled 4f level can really lie above the anions' bands, and narrow the gap greatly. Pr₂O₃'s measured optical gap is 3.9 eV (quoted by Boust et al., arXiv:2110.00400), while in our test HSE06 gave 5.3 with Pr's 4f shell frozen.", "The gap in r²SCAN is usually too narrow, unless a real 4f level lies inside it."], "values": {"formation_energy_eV_per_atom": -3.548, "energy_above_hull_meV_per_atom": 0, "band_gap_eV": 4.07, "gap_is_direct": false, "least_direct_gap_eV": 4.11, "density_g_per_cm3": 6.13, "volume_Å3_per_atom": 17.86, "magnetic_order_without_4f_moments": "none", "dimensions_of_bonding": 3, "is_polar": false, "nearest_neighbours_Å": {"Pr–O": 2.39}, "neighbours": {"Pr1": "6 O at 2.43 Å [PrO₆ octahedron, angles 79 to 101°]", "Pr2": "6 O (4 at 2.39 and 2 at 2.49 Å)", "O": "4 Pr (2 at 2.39, 1 at 2.43 and 1 at 2.49 Å)"}, "shortest_distances_of_other_pairs_Å": {"Pr–Pr": 3.75}, "lowest_mixture_of_other_formulas": [{"formula": "Pr7O12", "space_group": "R-3", "share_of_atoms": 0.76, "formation_energy_eV_per_atom": -3.165, "structure_is_from": "the Materials Project"}, {"formula": "PrO", "space_group": "Fm-3m", "share_of_atoms": 0.24, "formation_energy_eV_per_atom": -2.901, "structure_is_from": "the Materials Project"}], "energy_above_that_mixture_meV_per_atom": -446}, "measured": ["Measured on Pr2O3 (phase not stated): band gap 3.9 eV.", "Measured on Pr2O3 (phase not stated): band gap 3.8 eV.", "Measured: density 6.32 g/cm³ (cubic, theoretical density).", "Measured: density 6.34 g/cm³ (bixbyite).", "Measured: formation enthalpy -1827 kJ/mol (C-type (bcc), 298.15 K).", "Measured: formation enthalpy -432.5 kcal/mol (cubic, 298 K).", "Measured on Pr2O3 (P321): volume 15.40 Å³/atom (diffraction)."], "structure": {"cell": {"a": 11.264}, "sites": [["Pr", "8a", 0, 0, 0], ["Pr", "24d", 0.2804, 0, 0.25], ["O", "48e", 0.1007, 0.1406, 0.6284]], "relaxed_in": "r²SCAN", "before_relaxation": {"source": "a calculated one from the Materials Project", "space_group": "Ia-3", "cell": {"a": 11.241}, "sites": [["Pr", "8a", 0, 0, 0], ["Pr", "24d", 0.28, 0, 0.25], ["O", "48e", 0.1009, 0.1406, 0.6282]]}}, "notes_on_the_results": {"notes": ["Through its 6 O, each Pr shares edges with 6 Pr, and corners with 6 Pr (Pr–O–Pr 123 to 125°).", "Another structure of this formula, one from the Materials Project in space group P-3m1, lies 1 meV per atom above the crystal, which counts as a tie, and its volume is about 10% smaller.", "The relaxed crystal is itself among the listed phases, one from the Materials Project, and the Materials Project or the COD lists a sample in its space group.", "No moments survive from a start with parallel spins.", "The band gap is indirect, from a point near k = (0.53, 0, 0) to Γ. At their nearest, the two edges' k-points lie 0.30 Å⁻¹ apart. The least direct gap lies at Γ. Here k is in the reciprocal axes of the conventional cell."]}, "run_times": {"relaxation_and_ground_state": ["The learned potential PET-OMat, first guess at the structure, which DFT may not use (40 atoms): 8 s on 4 vCPUs (AMD EPYC).", "Our DFT code, r²SCAN single point, 2 runs (40 atoms): 10 s (4×4×4 k-mesh) and 12 s (3×3×3 k-mesh, spin-polarised) on 16 vCPUs (AMD EPYC).", "Our DFT code, r²SCAN relaxation (40 atoms, 3×3×3 k-mesh, 6 steps): 17 s on 16 vCPUs (AMD EPYC).", "Our DFT code, r²SCAN single point with band energies, 3 runs (40 atoms, 3×3×3 k-mesh): from 17 s (bands at 19 k-points) to 19 s (bands at 26 k-points) on 16 vCPUs (AMD EPYC), summing to 54 s.", "Together these used 25 vCPU-minutes."]}}